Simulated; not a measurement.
{"material": "amorphous Sb₆₀S₄₀", "family": "infrared chalcogenide glasses", "design": {"base": "S", "second": "Sb", "second_percent": 60, "third": null, "third_percent": 0, "fourth": null, "fourth_percent": 0}, "nominal_atomic_percent": {"S": 40.0, "Sb": 60.0}, "method": "A learned potential (a NEP) cooled 6 melts of about 100 atoms (starting temperature 1200 K) at 0.7 K/ps, under 0.3 GPa, and another, PET-MAD, annealed them. r²SCAN+rVV10 then relaxed each glass's atoms and volume at 0 K. The melts were cooled under a load, which was chosen to bring six trial glasses near their measured densities. So fast a quench leaves more disorder than a real glass has, and the composition may really crystallise or unmix. VASP then calculated the cells in r²SCAN+rVV10 at one k-point, without spin. A learned potential proposes how the ions follow a strain or a field, and directions in which it slides are pinned. That can leave one cell's modulus a fifth too high. The moduli are Voigt's averages, an upper bound. Neighbours are counted within 0.4 Å of the sum of their covalent radii but not across four-membered rings, and their means are over the atoms. The mean bond length averages each kind of bond's median. The formation energy is from the elements' crystals and molecules, with no correction. The electrons' responses are plain r²SCAN's. The spectrum is of independent electrons on a finer mesh, with the empty bands raised by HSE06's shift. Tauc's line is fitted where α is 100,000 to 400,000 per cm. The index is at 1550 nm, from that spectrum alone. The index leaves out the defects' absorption, below the Tauc gap or under 0.25 eV in r²SCAN. A nearly gapless cell's index can be a fifth from the others'.", "check_against_measurements": {"summary": "Against measurements on chalcogenide films and glasses, this method's mean error, and its root-mean-square error in a change, were: density 3% low and 4% (32 cases, and 1 with no value); Young's modulus 14% low and 20% (32 cases); index 7% high and 11% (18 cases); dielectric constant κ 4% high and 24% (8 cases, and 2 with no value); Tauc gap 22% low and 29% (27 cases). Over amorphous materials of all sorts, they were 1% high and 2% for 50 bond lengths, and 1% high and 13% for 53 coordination numbers. Between like materials the Tauc gap did no better than predicting no change. There were too few cases to judge dielectric constant κ. No formation energy or thermal conductivity was compared.", "properties": {"density": {"bar": "met", "least_change_taken_as_resolved": "10%"}, "Young's modulus": {"bar": "missed, with an error in a change of 20%, against a bar of 13% and 44% for predicting no change", "least_change_taken_as_resolved": "22%"}, "refractive index": {"bar": "missed, with an error in a change of 11%, against a bar of 3.5% and 22% for predicting no change", "least_change_taken_as_resolved": "13%"}, "mean bond length": {"bar": "missed, with an error in a change of 2.7% among films, against a bar of 2% and 22% for predicting no change", "least_change_taken_as_resolved": "4%"}, "mean coordination number": {"bar": "missed, with an error in a change of 13% (15% among films), against a bar of 10% and 69% for predicting no change", "least_change_taken_as_resolved": "17%"}}, "failed": {"Tauc gap, between like materials": "an error in a change of 29%, against a bar of 9% and 24% for predicting no change"}}, "remarks": ["Tauc's line is fitted to the cells' mean r²SCAN spectrum of independent electrons, raised by that much, where α is 100,000 to 400,000 cm⁻¹."], "density_g_per_cm3": {"mean": 4.916, "standard_error": 0.029, "cells": 6}, "youngs_modulus_gpa": {"mean": 25.095, "standard_error": 0.784, "cells": 6}, "refractive_index": {"mean": 4.205, "standard_error": 0.161, "cells": 4}, "tauc_gap_ev": {"mean": 0.645, "standard_error": 0.082, "cells": 4}, "mean_coordination": {"mean": 2.713, "standard_error": 0.018, "cells": 6}, "mean_bond_length_angstrom": {"mean": 2.661, "standard_error": 0.004, "cells": 6}, "formation_energy_ev_per_atom": {"mean": -0.07, "standard_error": 0.004, "cells": 6}, "neighbours": {"S": {"Sb": {"number": 2.092, "median_distance_angstrom": 2.501}}, "Sb": {"S": {"number": 1.394, "median_distance_angstrom": 2.501}, "Sb": {"number": 1.733, "median_distance_angstrom": 2.918}}}, "spectrum": {"note": "Near and below the gap it includes the defect states that so fast a quench leaves.", "photon_energy_ev": [0.1, 0.6, 1.1, 1.6, 2.1, 2.6, 3.1, 3.6], "epsilon_2": [0.0, 3.262, 4.597, 9.588, 12.417, 14.511, 15.214, 14.822]}, "notes_on_the_results": {"remarks": ["Cell 1 gave no response to a field. The electrons didn't reach self-consistency.", "Cell 2 gave no ions' response. The learned potential, which proposes the ions' moves, kept sliding into other minima.", "Cell 4 gave no response to a field. The electrons didn't reach self-consistency.", "HSE06's highest filled and lowest empty levels at Γ, which may be a defect's, lie 0.56, 0.89, 0.94, 0.95 eV apart in the cells. It puts the six levels on each side of the gap 0.30 eV further apart, on average, than r²SCAN does.", "The cells' own indices are 4.163, 4.216, 3.842, 4.608, and those cells' mean density is 4.935 g/cm³.", "These cells' mean spectrum absorbs at the index's wavelength (α is about 30,000 cm⁻¹), so that figure is the real part."]}, "run_times": ["melt and quench on a learned NEP in LAMMPS, and an anneal on PET-MAD-S 1.6, 6 runs (100 atoms): 838 to 1,247 s each on 4 vCPUs (AMD EPYC).", "r²SCAN+rVV10 relaxation in VASP, 6 runs (100 atoms): 512 to 1,158 s each on 16 vCPUs (AMD EPYC, Intel Xeon).", "r²SCAN response to a field in VASP, with no result, 2 runs: 4,817 to 7,685 s each on 16 vCPUs (AMD EPYC, Intel Xeon).", "r²SCAN+rVV10 elastic constants in VASP, 6 runs (100 atoms): 859 to 1,347 s each on 16 vCPUs (AMD EPYC, Intel Xeon).", "HSE06 levels in VASP, 4 runs (100 atoms): 150 to 213 s each on 16 vCPUs (AMD EPYC, Intel Xeon).", "r²SCAN optical spectrum in VASP, 4 runs (100 atoms): 359 to 629 s each on 16 vCPUs (AMD EPYC, Intel Xeon).", "r²SCAN response to a field in VASP, 2 runs (100 atoms): 1,233 to 2,987 s each on 16 vCPUs (AMD EPYC, Intel Xeon).", "r²SCAN+rVV10 force constants in VASP, with no result: 334 s on 16 vCPUs (AMD EPYC).", "r²SCAN+rVV10 force constants in VASP (100 atoms): 864 s on 16 vCPUs (AMD EPYC)."]}